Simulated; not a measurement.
{"material": "Pm-3m PdCu₃(111) on P6₃/mmc Ru(0001)", "family": "joints between two conductors", "design": {"substrate": "Ru", "film": "PdCu3", "fit": 1}, "method": "One abrupt interface between two stoichiometric slabs in vacuum, at 0 K, with the film strained to the substrate. Each crystal was relaxed beforehand in r²SCAN+rVV10 in VASP. The learned potential PET-MAD ranked its faces and endings, and with D3 chose the arrangement, and but for a ferromagnet set the film's thinning and inner displacements and each slab's far face, which DFT holds as they are. r²SCAN+rVV10 in our DFT code (PAW, 480 eV, dipole correction) relaxed up to 6 Å on each side of the interface, and the same atoms of each slab alone, for up to three pairs of endings. The values are those of the pair with the highest work of separation less what its two cuts cost in the potential.", "check_against_measurements": {"summary": "The works were compared with published values for 30 pairs. The 6 pairs of solid elements, whose values rest on estimated surface energies, were 0.27 J/m² off (root mean square), but the 24 of a metal on a carbide, nitride or boride, mostly measured as liquid drops and then raised by 28% (the median by which the solid metals' calculated surface energies exceed their liquids' measured surface tensions), were 1.3 J/m² too high on average, and their differences hardly beat predicting none (1.15 against 1.26 J/m²). The work functions of 41 faces, nearly all of elements, were 0.31 eV off, and 0.11 eV too low on average. Works between other compounds, and the distance, are unchecked. About a fifth of the library was added after this comparison: most of its magnets, ordered alloys and semimetals, every crystal of over 24 atoms, and those with Pr, Nd or a noble gas.", "properties": {"work of separation": {"bar": "missed, with an error in a change of 1.18 J/m², against a bar of 0.45 and 1.44 for predicting no change", "least_change_taken_as_resolved": "1.45 J/m²"}, "contact potential": {"bar": "missed, with an error in a change of 0.41 eV, against a bar of 0.30 and 0.82 for predicting no change", "least_change_taken_as_resolved": "0.45 eV"}}}, "warnings": ["Nothing tests whether the two crystals would react, or whether this interface could be grown. Other faces, endings or oxygen contents can give very different values."], "substrate": {"formula": "Ru", "space_group": "P6_3/mmc", "lattice_lengths_A": [2.699, 2.699, 4.267], "face": "(0001)", "cells_in_the_ending": 1, "outer_planes_before_relaxing": "Ru, Ru at 2.1 Å", "bare_work_function_eV": 5.14}, "film": {"formula": "PdCu3", "space_group": "Pm-3m", "lattice_lengths_A": [3.665, 3.665, 3.665], "face": "(111)", "cells_in_the_ending": 1, "outer_planes_before_relaxing": "PdCu₃, PdCu₃ at 2.1 Å", "bare_work_function_eV": 4.83}, "fit": "1 cell of PdCu₃(111) on 4 of Ru(0001), with [1-10] along [11-20], in 25.2 Å² and 48 atoms; the film is strained by +4.2% and +4.2% in the plane and −2.5% along its normal", "values": {"work_of_separation_J_per_m2": 4.4, "shortest_distance_across_A": 2.64, "contact_potential_eV": -0.3}, "standard_errors": {}, "definitions": {"work_of_separation_J_per_m2": "The energy to part the interface into two relaxed slabs, with the film still strained.", "shortest_distance_across_A": "The shortest distance between an atom of the substrate and one of the film.", "contact_potential_eV": "The film's work function less the substrate's, on the bare faces that join."}, "search": ["the learned potential PET-MAD, with D3's dispersion, relaxed 32 placings, and has a work of separation of 4.50 J/m² for this one", "Ru ends, before relaxing and in one cell of its face, in Ru, Ru at 2.1 Å", "PdCu₃ ends, before relaxing and in one cell of its face, in PdCu₃, PdCu₃ at 2.1 Å"], "other_endings": [], "bonding": "shortest distance across 2.64 Å (Cu–Ru, the film's atom first); contacts within 1.17 times their covalent radii and 0.7 Å of both atoms' shortest: Cu–Ru 35.7 per nm² at 2.64–2.66 Å, Pd–Ru 11.9 per nm² at 2.70 Å", "structure": {"cell_A": [[5.398, 0.0, 0.0], [-2.699, 4.675, 0.0], [0.0, 0.0, 36.0]], "symbols": "Ru Ru Ru Ru Ru Ru Ru Ru Ru Ru Ru Ru Ru Ru Ru Ru Ru Ru Ru Ru Ru Ru Ru Ru Pd Cu Cu Cu Pd Cu Cu Cu Pd Cu Cu Cu Pd Cu Cu Cu Pd Cu Cu Cu Pd Cu Cu Cu", "substrate_atoms": 24, "positions_from_the_learned_potential_A": [[0.0, 1.56, 6.54], [1.35, 0.78, 8.59], [-0.0, 1.56, 10.74], [1.35, 0.78, 12.86], [0.0, 1.56, 15.0], [1.34, 0.77, 17.07], [-1.35, 3.89, 6.54], [0.0, 3.12, 8.59], [-1.35, 3.89, 10.74], [0.0, 3.12, 12.85], [-1.35, 3.89, 15.0], [0.0, 3.12, 17.08], [2.7, 1.56, 6.54], [4.05, 0.78, 8.59], [2.7, 1.56, 10.74], [4.05, 0.78, 12.86], [2.7, 1.56, 15.0], [4.06, 0.77, 17.08], [1.35, 3.89, 6.54], [2.7, 3.12, 8.59], [1.35, 3.89, 10.74], [2.7, 3.12, 12.86], [1.35, 3.89, 15.0], [2.7, 3.12, 17.07], [0.0, 3.12, 29.46], [1.41, 0.81, 29.4], [3.99, 0.81, 29.39], [2.7, 3.05, 29.39], [0.01, 0.0, 27.42], [-1.33, 2.35, 27.4], [1.33, 2.35, 27.4], [0.0, 4.65, 27.4], [2.7, 1.56, 25.38], [1.36, 3.9, 25.37], [-1.35, 3.9, 25.36], [0.0, 1.55, 25.36], [0.01, 3.12, 23.34], [1.35, 0.78, 23.33], [4.05, 0.78, 23.32], [2.7, 3.11, 23.32], [-2.7, 4.67, 21.27], [-1.34, 2.34, 21.3], [1.34, 2.34, 21.3], [0.0, 4.66, 21.3], [2.7, 1.55, 19.29], [1.33, 3.88, 19.23], [-1.32, 3.88, 19.23], [-0.0, 1.58, 19.23]], "relaxed_positions_A": [[0.0, 1.56, 6.54], [1.35, 0.78, 8.59], [-0.0, 1.56, 10.74], [1.34, 0.78, 12.88], [0.0, 1.55, 15.0], [1.34, 0.77, 17.06], [-1.35, 3.89, 6.54], [0.0, 3.12, 8.59], [-1.35, 3.89, 10.74], [-0.01, 3.12, 12.87], [-1.35, 3.89, 15.0], [0.0, 3.11, 17.05], [2.7, 1.56, 6.54], [4.05, 0.78, 8.59], [2.7, 1.56, 10.74], [4.04, 0.78, 12.88], [2.7, 1.56, 15.01], [4.06, 0.77, 17.06], [1.35, 3.89, 6.54], [2.7, 3.12, 8.59], [1.35, 3.89, 10.74], [2.69, 3.12, 12.88], [1.35, 3.89, 15.0], [2.7, 3.13, 17.06], [-0.01, 3.12, 29.43], [1.4, 0.82, 29.37], [3.98, 0.82, 29.36], [2.7, 3.06, 29.37], [-0.0, 0.0, 27.39], [-1.34, 2.35, 27.37], [1.32, 2.35, 27.37], [-0.01, 4.66, 27.37], [2.69, 1.56, 25.35], [1.35, 3.9, 25.34], [-1.36, 3.9, 25.33], [-0.01, 1.56, 25.34], [-0.0, 3.12, 23.31], [1.35, 0.78, 23.3], [4.05, 0.78, 23.3], [2.7, 3.12, 23.3], [-2.69, 4.67, 21.24], [-1.34, 2.34, 21.28], [1.35, 2.34, 21.27], [0.0, 4.67, 21.28], [2.7, 1.55, 19.26], [1.32, 3.88, 19.21], [-1.32, 3.87, 19.21], [0.0, 1.59, 19.21]], "largest_force_eV_per_A": 0.018}, "run_times": ["structure search with the learned potential PET-MAD and D3 (48 atoms): 120 s on 16 vCPUs (AMD EPYC).", "r²SCAN+rVV10 relaxation of a slab in our DFT code, 3 runs (24 to 48 atoms): 20 to 96 s each on 16 vCPUs (AMD EPYC).", "r²SCAN+rVV10 single point of a slab in our DFT code, 3 runs (24 to 48 atoms): 28 to 128 s each on 16 vCPUs (AMD EPYC)."]}